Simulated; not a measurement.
{"formula": "U5O12Cl", "space_group": "Pmma", "property": "Bader charges", "method": {"name": "r²SCAN+U (U = 1 eV on uranium), with Bader's analysis of the density", "program": "our DFT code", "known_error": "In our tests on over 100 crystals, our DFT code's and VASP's mean charges of an element differed by 0.01 e in the median, and by about 0.3 e at most, in perchlorates, where our DFT code's match a calculation with all the electrons."}, "notes": ["Sites are numbered by element in the order of the structure's list, and are given only where an element's atoms differ by 0.05 e or more.", "A Bader charge is not an oxidation state: in a salt it's usually smaller, and in an alloy it also counts how the atoms share the space.", "Our own script averages the atoms' charges, and gives any maximum of the density on a bond between two like atoms of a non-metal or metalloid to those atoms.", "The values leave out spin–orbit coupling.", "The remaining notes are on the crystal's structure and ground state.", "The ground state's moments on uranium are the spins alone, without the orbital moments that spin–orbit coupling brings. The real moments on uranium, and their order, may be quite different, or they may vanish.", "In our tests on UO₂, CeO₂ and CeF₃, the gap in r²SCAN+U was about 1 to 3 eV too narrow (against the measured gaps in Chen and Kaltsoyannis, J. Phys. Chem. C 126, 11426, 2022; Lukens et al., Chemical Science, 2023; and Itoh et al., Journal of Luminescence, 2009).", "With spin–orbit coupling a gap in r²SCAN+U is usually too narrow, so it needn't be nearer the real one than the gap without.", "r²SCAN+U can choose the wrong magnetic order, or give one to a crystal that really has none."], "caution": "The crystal's structure or ground state is in some doubt; see the notes after the results.", "values": {"mean_charges_e": {"U": 2.9, "O": -1.15, "Cl": -0.69}, "charges_of_unlike_sites_e": {"O1": -1.17, "O2": -1.1, "O3": -1.18, "O4": -1.19, "O5": -1.19, "O6": -1.1, "O7": -1.11}, "mean_basin_volumes_Å3": {"U": 15.4, "O": 15.5, "Cl": 28.0}}, "structure": {"cell": {"a": 19.702, "b": 4.14, "c": 7.156}, "sites": [["U", "2e", 0.25, 0, 0.2513], ["U", "4i", 0.0702, 0, 0.3356], ["U", "4i", 0.1458, 0, 0.7922], ["O", "2e", 0.25, 0, 0.8658], ["O", "2f", 0.25, 0.5, 0.2482], ["O", "4i", 0.0485, 0, 0.6278], ["O", "4i", 0.1479, 0, 0.1092], ["O", "4i", 0.1719, 0, 0.4799], ["O", "4j", 0.0701, 0.5, 0.3326], ["O", "4j", 0.1441, 0.5, 0.7912], ["Cl", "2a", 0, 0, 0]], "relaxed_in": "r²SCAN+U (U = 1 eV on uranium)", "starting_structure": "a calculated one from the Materials Project"}, "ground_state": {"method": "r²SCAN+U", "program": "our DFT code", "energy_above_hull_meV_per_atom": 0, "magnetic_order": "antiferromagnetic"}, "notes_on_the_results": {"notes": ["The remaining notes are on the crystal's structure and ground state.", "The ground state's band edges weren't searched for again with spin–orbit coupling, so its gap with that may be too wide."]}, "run_times": {"this_property": ["Our DFT code, r²SCAN+U single point with Bader charges (72 atoms, 40 k-points, spin-polarised): 33 min on 16 vCPUs (Intel Xeon)."]}}